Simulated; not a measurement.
{"formula": "CaCuScTeSe2", "space_group": "Cmcm", "property": "electronic permittivity and Born charges", "method": {"name": "HSE06 perturbation theory, with the ions held, on the structure from r²SCAN", "program": "dft", "known_error": "In our tests of HSE06 on 19 crystals without moments, the electronic permittivity was typically 2% from the measured one, and at worst 35% too low."}, "notes": ["The structure's stability wasn't tested in HSE06.", "The values leave out spin–orbit coupling.", "The remaining notes are on the crystal's structure and ground state.", "r²SCAN puts Cu's and Ag's filled d levels too high, so such a compound's gap is typically 0.6 to 1.1 eV too narrow, and can close."], "caution": "Some of these results are doubtful; see the notes after them.", "structure": {"cell": {"a": 3.955, "b": 13.538, "c": 10.691}, "sites": [["Ca", "4c", 0, 0.2161, 0.25], ["Cu", "4c", 0, 0.5243, 0.25], ["Sc", "4a", 0, 0, 0], ["Te", "4c", 0, 0.9018, 0.25], ["Se", "8f", 0, 0.3707, 0.5678]], "relaxed_in": "r²SCAN", "starting_structure": "a calculated one from the Open Quantum Materials Database"}, "values": {"electronic_permittivity": null, "refractive_index": null, "principal_refractive_indices": null, "birefringence": null, "reflectance_below_the_gap": null, "electronic_polarisability_Å3_per_formula_unit": null, "electronic_permittivity_tensor": null, "born_charges_e": null}, "ground_state": {"method": "r²SCAN", "program": "dft", "energy_above_hull_meV_per_atom": 61, "magnetic_order": "none"}, "notes_on_the_results": {"notes": ["The numbers that follow are only as calculated, and are too unsure to count as results. The response to a field didn't converge with the k-points of our usual mesh, and no finer one was run.", "Electronic permittivity ε∞, with the ions held: 7.73 along a, 6.49 along b and 8.02 along c, with a mean of 7.41. Well below the gap and above the vibrations, the mean gives a refractive index of 2.723, and the birefringence is 0.284.", "Born charges in e, as means over directions: Ca +2.89 (principal values +2.31, +2.83 and +3.54), Cu +0.38, Sc +3.76 (principal values +2.03, +4.55 and +4.69), Te −2.21 (principal values −3.01, −1.97 and −1.66), Se −2.41 (principal values −3.04, −2.56 and −1.61).", "Where the gap without exact exchange is narrow or closed, as it is here, HSE06's electronic permittivity can be far off."]}, "run_times": {"this_property": ["HSE06 single point (12 atoms, 40 k-points): 35 s on 16 vCPUs (Intel Xeon).", "HSE06 DFPT permittivity and Born charges with their ground state (12 atoms, 40 k-points): 8.8 h on 32 vCPUs (Intel Xeon).", "Together these used 281 vCPU-hours."]}}